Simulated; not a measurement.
{"formula": "Mg2TaVO6", "space_group": "R3", "property": "band gap", "method": {"name": "HSE06, without phonons or spin–orbit coupling, but for the values that name the coupling", "program": "dft", "known_error": "In our tests on seven magnetic oxides of Ti or V, HSE06's gap was 0.9 to 2.2 eV wider than the measured one."}, "notes": ["Whether the gap is direct is judged in the zone of the magnetic cell, which is twice as large as the crystal's primitive cell and folds its bands.", "Excitations within a partly filled d shell can absorb light far below this gap.", "That is with the moments along c, and is only an estimate, since a magnet's band edges may be other states in the two methods.", "The remaining notes are on the crystal's structure and ground state.", "r²SCAN+U can choose the wrong magnetic order, or give one to a crystal that really has none."], "values": {"band_gap_eV": 3.14, "gap_type": "indirect", "least_direct_gap_eV": 3.2, "band_gap_with_spin_orbit_eV": 3.12, "sizes_of_the_largest_moments_within_atomic_spheres_μB": {"V": 1.53}}, "structure": {"cell": {"a": 5.14, "c": 13.871}, "sites": [["Mg", "3a", 0, 0, 0], ["Mg", "3a", 0, 0, 0.4962], ["Ta", "3a", 0, 0, 0.207], ["V", "3a", 0, 0, 0.7078], ["O", "9b", 0.0398, 0.3482, 0.2744], ["O", "9b", 0.0426, 0.6855, 0.776]], "relaxed_in": "r²SCAN+U (U = 1 eV on V)", "starting_structure": "a calculated one from the Alexandria database"}, "ground_state": {"method": "r²SCAN+U", "program": "dft", "energy_above_hull_meV_per_atom": 32, "band_gap_eV": 1.59, "band_gap_with_spin_orbit_eV": 1.57, "magnetic_order": "antiferromagnetic"}, "notes_on_the_results": {"notes": ["The gap with spin–orbit coupling is HSE06's, less the 0.02 eV that the coupling takes from the gap in r²SCAN+U on this structure."]}, "run_times": {"this_property": ["HSE06 single point with band energies (20 atoms, 32 k-points, bands at 1 k-point, spin-polarised): 74 s on 16 vCPUs (AMD EPYC)."]}}